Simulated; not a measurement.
{"formula": "MnIrSi", "space_group": "P-62m", "property": "magnetic ground state among collinear orders", "method": {"name": "r²SCAN", "program": "dft", "known_error": "On metals of V to Ni other than oxides and halides in our tests, it told rightly whether a magnet has a net moment or is an antiferromagnet in 82 of 96, made strong magnets' net moments 14% too large on average, and gave moments to 13 of 22 that have no magnetic order. Its competing phases and elements may have used any of our builds. Put on one zero, their energies agreed within 0.13 meV per atom in nine of ten, but about one magnetic run in fifty ended in another state."}, "notes": ["The moments are spins alone, and a site's is that within a sphere whose radius is about 0.4 of its atom's shortest bond.", "A label such as Si2 counts that element's sites, in the structure's order.", "The values with spin–orbit coupling rest on a further run, with no atom moved and the spins started along c. All the others leave it out.", "Moments that are too large can reverse the polarisation's sign, as they do in iron.", "In our tests r²SCAN made most magnetic metals' net moments too large, a few by over half. A weak moment can be several times too large, and even a large one may not be real.", "r²SCAN's large moments on Mn made several metals' volumes over 5% too large in our tests."], "caution": "Some of these results are doubtful; see the notes after them.", "structure": {"cell": {"a": 6.344, "c": 3.624}, "sites": [["Mn", "3f", 0.4094, 0, 0], ["Ir", "3g", 0.741, 0, 0.5], ["Si", "1a", 0, 0, 0], ["Si", "2d", "1/3", "2/3", 0.5]], "relaxed_in": "r²SCAN", "starting_structure": "a calculated one from the Open Quantum Materials Database"}, "values": {"magnetic_order": "ferromagnetic", "kind_of_order_is_decided_in_this_method": true, "net_moment_μB_per_formula_unit": 3.95, "magnetisation_T": 1.09, "site_moments_μB": {"Mn": 3.78, "Ir": 0.21, "Si2": -0.11}, "spin_polarisation_at_fermi_level_percent": -38, "with_spin_orbit": {"sizes_of_spin_moments_μB": {"Mn": 3.77, "Ir": 0.2}, "net_spin_moment_μB_per_formula_unit": 3.92}, "without_it_on_the_same_k_points": {"sizes_of_spin_moments_μB": {"Mn": 3.77, "Ir": 0.2}, "net_spin_moment_μB_per_formula_unit": 3.92}, "list_of_orders": [{"order": "parallel spins", "energy_meV_per_magnetic_atom": 0}, {"order": "spins opposed in 1/3 of the Mn–Mn pairs at 3.32 Å and none at 3.62 Å", "energy_meV_per_magnetic_atom": 32}, {"order": "spins opposed in none of the Mn–Mn pairs at 3.32 Å and half at 3.62 Å", "energy_meV_per_magnetic_atom": 40}, {"order": "spins opposed in none of the Mn–Mn pairs at 3.32 Å and all at 3.62 Å", "energy_meV_per_magnetic_atom": 74}]}, "measured": ["Measured on IrMnSi (Pnma): ordered moment 3.8 μB (for Mn, non-collinear cycloidal magnetic structure, neutron scattering)."], "ground_state": {"method": "r²SCAN", "program": "dft", "energy_above_hull_meV_per_atom": 36}, "notes_on_the_results": {"notes": ["By their coarse meshes of k-points, the list's energies can be several meV off.", "The polarisation is averaged over about 0.1 eV, and is negative since it favours the minority spin.", "The crystal lies 36 meV per atom above another structure of this formula, one from the Materials Project in space group Pnma.", "This is the lowest state found from ten collinear starts. The list's distances and energies, per Mn, are from rougher runs with fewer k-points, on the structure relaxed from parallel spins. With the two compared states relaxed and with the full k-points, the best other state lies 14.0 meV per Mn higher. The list leaves out further states, from +99 up.", "The best other state, which lay at +32 meV per Mn in the rougher runs, has relaxed into a structure that differs from the ground state's by a strain of up to 0.8% and shifts of up to 0.10 Å. A start with parallel spins that is relaxed from there reaches no clearly lower form."]}}